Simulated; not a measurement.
{"material": "amorphous Si₀.₇Hf₀.₃O₂ on 4H-SiC", "family": "amorphous insulators on GaN and silicon carbide", "design": {"channel": "4H-SiC", "host": "Si", "guest": "Hf", "share": 0.3, "nitrogen": 0}, "what": "one cell of amorphous Si₀.₇Hf₀.₃O₂", "formula": "Hf11O74Si26", "method": "Quenched from the melt with the learned potential PET-MAD, which also gave the vibrations, and relaxed with its cell in r²SCAN (our DFT code). The gap with vibrations is from one snapshot, so its difference from the gap at rest is noisy. A gap is at Γ. It passes over one filled level for every 20 anions, and up to as many empty ones that are spread over fewer than ten atoms. The optical permittivity is from r²SCAN in VASP.", "check_against_measurements": {"summary": "Barriers for holes were compared with 18 photoemission values from three groups, mostly of simple oxides on GaN. A change of insulator within one group's values was 0.63 eV off, against 1.03 eV for predicting no change, but among the metal oxides alone it was hardly better than predicting no change. Barriers for electrons failed the same check (1.6 eV off, no better than no change), and oxynitrides, the interface's own dipole and the other properties are unchecked.", "properties": {"barrier for holes": {"bar": "missed, with an error in a change of 0.63 eV, where 0.5 was allowed and predicting no change gives 1.03", "least_change_taken_as_resolved": "0.65 eV"}}, "failed": {"barrier for electrons": "an error in a change of 1.63 eV, against a bar of 0.50 and 1.60 for predicting no change"}}, "known_limit": "Against 12 measured cases on GaN and SiC, ten of this method's conduction edges were within about 0.8 eV, as often high as low. MgO's was about 3 eV too low, and that of an oxide of Al and Ti 1.5 eV too high. So a change in the barrier for electrons between insulators was no better than predicting none.", "caveats": ["By our own rule, a cell is partly crystallised if its cations' strongest Bragg peak is over half a perfect crystal's. Glassy ones have 0.15 to 0.4 of it, and some lie between.", "The hybrid's gaps of these glasses can miss those of real films by about 2 eV either way. Silica's is 9.9 eV against a measured 8.9 (Afanas'ev and Stesmans, 2000), and MgO's barriers on GaN are 2.3 eV for holes and 0.1 for electrons, against a measured 1.2 and 2.8 (Supardan and colleagues, 2019)."], "quench_ps": 13.8, "partly_crystallised": false, "density_g_cm3": 3.589, "optical_permittivity_zz": 2.383, "gap_ev": {"r2scan": 5.338, "hse06": 6.485, "dielectric_dependent_pbe0": 8.958, "dielectric_dependent_pbe0_with_vibrations": 8.832}, "cations": {"Hf": {"anions_around": 5.0, "median_bond_angstrom": 1.978}, "Si": {"anions_around": 4.0, "median_bond_angstrom": 1.617}}, "largest_force_left_ev_angstrom": 0.032, "structure_from_learned_potential": {"lattice_angstrom": [[12.159, 0.0, 0.0], [0.0, 12.159, 0.0], [0.0, 0.0, 12.159]], "sites_fractional": [["Si", 0.1137, 0.7872, 0.8956], ["O", 0.6716, 0.2687, 0.0517], ["O", 0.9274, 0.2919, 0.7727], ["Si", 0.0683, 0.0177, 0.4469], ["Si", 0.375, 0.7142, 0.6164], ["Si", 0.9701, 0.4032, 0.5059], ["O", 0.5534, 0.2569, 0.4718], ["Si", 0.1779, 0.0532, 0.1461], ["Si", 0.2619, 0.6168, 0.2498], ["O", 0.1597, 0.5317, 0.2546], ["Hf", 0.6393, 0.765, 0.3835], ["O", 0.0544, 0.0946, 0.1723], ["O", 0.6557, 0.6343, 0.8285], ["Hf", 0.9071, 0.1186, 0.1121], ["Si", 0.7823, 0.3404, 0.074], ["Hf", 0.4986, 0.6254, 0.8092], ["O", 0.1366, 0.1195, 0.394], ["O", 0.1816, 0.922, 0.1858], ["Si", 0.4303, 0.5698, 0.4335], ["O", 0.6381, 0.3256, 0.7009], ["O", 0.1367, 0.9081, 0.8485], ["O", 0.9949, 0.7916, 0.9588], ["O", 0.431, 0.3176, 0.6387], ["Si", 0.9558, 0.2996, 0.9043], ["O", 0.9441, 0.7473, 0.5575], ["O", 0.299, 0.2806, 0.9199], ["Hf", 0.0237, 0.1752, 0.6565], ["O", 0.8107, 0.0498, 0.9987], ["O", 0.3385, 0.9054, 0.3337], ["O", 0.4955, 0.714, 0.6705], ["O", 0.2538, 0.5288, 0.9575], ["O", 0.9391, 0.0073, 0.4162], ["O", 0.6491, 0.895, 0.277], ["O", 0.4962, 0.2613, 0.8444], ["Si", 0.4163, 0.2272, 0.9452], ["Si", 0.5712, 0.2297, 0.1269], ["O", 0.7568, 0.712, 0.6518], ["O", 0.3532, 0.6153, 0.5312], ["O", 0.8673, 0.6694, 0.8342], ["O", 0.0372, 0.6392, 0.3981], ["Si", 0.0393, 0.5367, 0.3117], ["O", 0.3391, 0.2836, 0.4401], ["O", 0.0432, 0.308, 0.5628], ["O", 0.3457, 0.037, 0.4968], ["Si", 0.2087, 0.865, 0.3008], ["Si", 0.7383, 0.979, 0.9163], ["O", 0.7904, 0.8574, 0.9025], ["O", 0.5652, 0.0916, 0.1287], ["O", 0.4285, 0.0926, 0.9566], ["O", 0.0575, 0.3817, 0.9227], ["Hf", 0.8059, 0.6002, 0.1682], ["O", 0.8404, 0.9209, 0.6455], ["O", 0.7634, 0.8357, 0.4692], ["Hf", 0.5017, 0.9647, 0.258], ["O", 0.073, 0.0423, 0.5769], ["O", 0.8477, 0.1475, 0.636], ["Si", 0.8284, 0.8037, 0.5869], ["O", 0.9509, 0.5611, 0.2172], ["O", 0.7903, 0.5004, 0.7199], ["O", 0.4817, 0.4684, 0.7807], ["O", 0.844, 0.3518, 0.956], ["O", 0.9881, 0.1808, 0.9603], ["O", 0.8318, 0.0192, 0.2158], ["Si", 0.8687, 0.7554, 0.9361], ["O", 0.9603, 0.0485, 0.7776], ["O", 0.1368, 0.6606, 0.5935], ["O", 0.7476, 0.4589, 0.1206], ["O", 0.4611, 0.2714, 0.0657], ["O", 0.3144, 0.6364, 0.131], ["Si", 0.7681, 0.6257, 0.757], ["Si", 0.2988, 0.6473, 0.9996], ["Si", 0.8433, 0.037, 0.7125], ["Si", 0.4449, 0.3278, 0.5068], ["O", 0.685, 0.1102, 0.3847], ["O", 0.1882, 0.4964, 0.736], ["Hf", 0.2941, 0.1417, 0.3783], ["Si", 0.3855, 0.916, 0.4669], ["O", 0.1324, 0.9051, 0.4023], ["Hf", 0.7899, 0.99, 0.3602], ["O", 0.5116, 0.8932, 0.4266], ["Hf", 0.0988, 0.0649, 0.8799], ["O", 0.2106, 0.7449, 0.9777], ["O", 0.2762, 0.1133, 0.2157], ["O", 0.7388, 0.0364, 0.7949], ["Hf", 0.7951, 0.3443, 0.6782], ["O", 0.8426, 0.3663, 0.5261], ["O", 0.3594, 0.5649, 0.3226], ["Si", 0.0223, 0.6433, 0.5297], ["O", 0.5309, 0.6541, 0.4197], ["O", 0.1389, 0.1783, 0.7729], ["O", 0.456, 0.9236, 0.1066], ["O", 0.2184, 0.7342, 0.2964], ["O", 0.6092, 0.9668, 0.9521], ["O", 0.8599, 0.2677, 0.1531], ["O", 0.474, 0.1098, 0.3323], ["Si", 0.5813, 0.1886, 0.3638], ["O", 0.0075, 0.4253, 0.3787], ["O", 0.5905, 0.2654, 0.2536], ["O", 0.3439, 0.8286, 0.5558], ["Si", 0.5136, 0.3441, 0.7418], ["Si", 0.5107, 0.0143, 0.0254], ["Hf", 0.2053, 0.4061, 0.8715], ["O", 0.8201, 0.6998, 0.0461], ["O", 0.1906, 0.0626, 0.0149], ["O", 0.1022, 0.6908, 0.8031], ["O", 0.7226, 0.6711, 0.2857], ["O", 0.4744, 0.4511, 0.4687], ["O", 0.416, 0.6701, 0.9407], ["O", 0.9778, 0.5235, 0.5676], ["O", 0.3012, 0.6833, 0.7245], ["Si", 0.1779, 0.6267, 0.7156]]}, "structure_after_r2scan": {"lattice_angstrom": [[12.314, 0.36, 0.017], [0.36, 11.809, 0.199], [0.017, 0.199, 12.35]], "sites_fractional": [["Si", 0.1077, 0.7749, 0.8987], ["O", 0.662, 0.2877, 0.0491], ["O", 0.9157, 0.292, 0.7804], ["Si", 0.0695, 0.032, 0.4411], ["Si", 0.3743, 0.7181, 0.6115], ["Si", 0.9654, 0.4112, 0.5086], ["O", 0.5528, 0.2533, 0.4609], ["Si", 0.1819, 0.0589, 0.1443], ["Si", 0.2674, 0.6091, 0.252], ["O", 0.1665, 0.5281, 0.2681], ["Hf", 0.6475, 0.7647, 0.3949], ["O", 0.0555, 0.0916, 0.1713], ["O", 0.6476, 0.6375, 0.8262], ["Hf", 0.9055, 0.1014, 0.1165], ["Si", 0.7756, 0.3404, 0.0832], ["Hf", 0.4944, 0.6188, 0.8046], ["O", 0.1333, 0.1395, 0.3929], ["O", 0.1997, 0.9235, 0.1823], ["Si", 0.4367, 0.5753, 0.4289], ["O", 0.6401, 0.3139, 0.6916], ["O", 0.1256, 0.9036, 0.863], ["O", 0.991, 0.7674, 0.9596], ["O", 0.4355, 0.3052, 0.6338], ["Si", 0.9458, 0.3005, 0.9083], ["O", 0.9469, 0.7596, 0.5621], ["O", 0.2994, 0.2704, 0.9019], ["Hf", 0.0251, 0.1708, 0.6603], ["O", 0.8119, 0.0388, 0.0055], ["O", 0.344, 0.9017, 0.3381], ["O", 0.4935, 0.7085, 0.6638], ["O", 0.2474, 0.5099, 0.9627], ["O", 0.9401, 0.0276, 0.4146], ["O", 0.6495, 0.8919, 0.2847], ["O", 0.5009, 0.2487, 0.8369], ["Si", 0.418, 0.2216, 0.9348], ["Si", 0.5631, 0.2391, 0.117], ["O", 0.7604, 0.7189, 0.658], ["O", 0.3543, 0.6339, 0.5153], ["O", 0.8595, 0.6509, 0.8428], ["O", 0.0374, 0.6492, 0.3993], ["Si", 0.0446, 0.5433, 0.3172], ["O", 0.3412, 0.2997, 0.4363], ["O", 0.0367, 0.311, 0.5717], ["O", 0.3395, 0.0509, 0.4851], ["Si", 0.2179, 0.8675, 0.3006], ["Si", 0.7428, 0.9784, 0.9186], ["O", 0.7973, 0.8548, 0.8924], ["O", 0.5679, 0.0966, 0.1244], ["O", 0.4312, 0.0846, 0.9584], ["O", 0.0493, 0.3758, 0.9205], ["Hf", 0.8115, 0.6021, 0.1791], ["O", 0.8352, 0.9309, 0.651], ["O", 0.7657, 0.8462, 0.4759], ["Hf", 0.5014, 0.9632, 0.2637], ["O", 0.0759, 0.0439, 0.571], ["O", 0.8471, 0.1578, 0.6383], ["Si", 0.8286, 0.8124, 0.5936], ["O", 0.9611, 0.5697, 0.2188], ["O", 0.7802, 0.4978, 0.7179], ["O", 0.486, 0.4619, 0.7691], ["O", 0.842, 0.358, 0.9708], ["O", 0.9784, 0.1737, 0.9644], ["O", 0.8492, 0.9856, 0.2187], ["Si", 0.8655, 0.7421, 0.9375], ["O", 0.961, 0.0488, 0.7776], ["O", 0.1383, 0.6594, 0.5897], ["O", 0.7535, 0.4593, 0.1411], ["O", 0.4547, 0.2769, 0.0489], ["O", 0.3124, 0.6181, 0.1306], ["Si", 0.7621, 0.6238, 0.7609], ["Si", 0.2952, 0.6271, 0.001], ["Si", 0.8429, 0.0452, 0.7191], ["Si", 0.4473, 0.3288, 0.5045], ["O", 0.685, 0.114, 0.3582], ["O", 0.1925, 0.4906, 0.7344], ["Hf", 0.2875, 0.1627, 0.371], ["Si", 0.3851, 0.9238, 0.4683], ["O", 0.1357, 0.9167, 0.393], ["Hf", 0.798, 0.9896, 0.361], ["O", 0.5123, 0.898, 0.4353], ["Hf", 0.0962, 0.0658, 0.8884], ["O", 0.205, 0.73, 0.9789], ["O", 0.2709, 0.1236, 0.214], ["O", 0.7424, 0.0514, 0.8037], ["Hf", 0.7927, 0.3398, 0.6709], ["O", 0.8398, 0.3797, 0.5221], ["O", 0.3691, 0.5552, 0.3213], ["Si", 0.0237, 0.6505, 0.5295], ["O", 0.5334, 0.658, 0.4049], ["O", 0.1364, 0.1744, 0.7758], ["O", 0.4702, 0.9191, 0.1144], ["O", 0.2266, 0.7324, 0.2963], ["O", 0.6179, 0.9633, 0.9571], ["O", 0.841, 0.2468, 0.1604], ["O", 0.47, 0.1159, 0.3243], ["Si", 0.5748, 0.1936, 0.3488], ["O", 0.01, 0.4308, 0.3853], ["O", 0.5715, 0.2782, 0.2413], ["O", 0.3409, 0.8446, 0.5639], ["Si", 0.5167, 0.3327, 0.7327], ["Si", 0.5196, 0.011, 0.0308], ["Hf", 0.1954, 0.3983, 0.8702], ["O", 0.8129, 0.6987, 0.05], ["O", 0.1937, 0.0716, 0.0147], ["O", 0.1052, 0.6902, 0.7976], ["O", 0.7418, 0.6711, 0.3051], ["O", 0.4826, 0.4568, 0.4821], ["O", 0.4078, 0.6473, 0.9371], ["O", 0.9742, 0.5324, 0.5683], ["O", 0.3025, 0.6771, 0.7161], ["Si", 0.1811, 0.6253, 0.7105]]}, "run_times": ["r²SCAN and HSE06 on the channel's crystal in our DFT code (8 atoms): 8 s on 16 vCPUs (Intel Xeon).", "melt, quench and vibrations of the glass with PET-MAD, 6 runs (111 atoms): 2,100 to 2,562 s each on 4 vCPUs (AMD EPYC).", "r²SCAN relaxation of the glass in our DFT code, 6 runs (111 atoms): 136 to 384 s each on 16 vCPUs (AMD EPYC, Intel Xeon).", "levels of the glass in our DFT code, once with HSE06 and twice with dielectric-dependent PBE0, 6 runs (111 atoms): 381 to 595 s each on 16 vCPUs (AMD EPYC, Intel Xeon).", "melt and quench of the insulator on the channel with PET-MAD, 10 runs (282 atoms): 1,130 to 2,326 s each on 16 vCPUs (AMD EPYC).", "r²SCAN relaxation of the stack in our DFT code, 10 runs (378 atoms): 210 to 433 s each on 16 vCPUs (AMD EPYC, Intel Xeon)."]}